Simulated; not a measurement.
{"formula": "Fe(SO4)2", "space_group": "C2/m", "property": "band gap", "method": {"name": "HSE06, without phonons or spin–orbit coupling", "program": "dft", "known_error": "In our tests on 44 magnetic insulators of 3d metals, HSE06 missed the measured gap, mostly an edge of absorption, by 0.7 eV on average, and was usually too wide."}, "notes": ["Whether the gap is direct is judged in the zone of the magnetic cell, which is twice as large as the crystal's primitive cell and folds its bands.", "The remaining notes are on the crystal's structure and ground state.", "r²SCAN+U+rVV10 can choose the wrong magnetic order, or give one to a crystal that really has none."], "caution": "The crystal's structure or ground state is in some doubt; see the notes after the results.", "values": {"band_gap_eV": 1.71, "gap_type": "direct", "least_direct_gap_eV": 1.71, "sizes_of_the_largest_moments_within_atomic_spheres_μB": {"Fe": 3.59}}, "structure": {"cell": {"a": 9.191, "b": 6.62, "c": 4.612, "beta": 96.75}, "sites": [["Fe", "2a", 0, 0, 0], ["S", "4i", 0.2014, 0, 0.6581], ["O", "4i", 0.1661, 0, 0.3399], ["O", "4i", 0.3541, 0, 0.7504], ["O", "8j", 0.118, 0.1727, 0.7894]], "relaxed_in": "r²SCAN+U+rVV10 (U = 2.5 eV on Fe)", "starting_structure": "a calculated one from the Alexandria database"}, "ground_state": {"method": "r²SCAN+U+rVV10", "program": "dft", "energy_above_hull_meV_per_atom": 153, "band_gap_eV": 0.71, "magnetic_order": "antiferromagnetic"}, "notes_on_the_results": {"notes": ["The remaining notes are on the crystal's structure and ground state.", "The crystal's relaxation moved far from the starting structure."]}, "run_times": {"this_property": ["HSE06 single point with band energies (22 atoms, 36 k-points, bands at 4 k-points, spin-polarised): 45 s on 16 vCPUs (Intel Xeon)."]}}